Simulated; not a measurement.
{"formula": "ZnAs", "space_group": "Pbca", "property": "point defect", "of": {"defect": "P on As's site"}, "method": {"name": "r²SCAN supercell at one k-point, searched from several starting structures in PBEsol, corrected for its size, and set against HSE06's band edges", "program": "VASP 6.6.1, with our DFT code for the band edges and the permittivity, and pydefect 0.10.1 for the correction"}, "notes": ["Charges from +2 to −2 were calculated, in a supercell of 64 atoms whose images lie 11.4 Å apart. There, at one mean-value k-point, away from Γ, VASP relaxed 15 defect structures with PBEsol, and then, with r²SCAN, the best at each charge that the defect held. A relaxation stops, often at its first step in the second functional, once it is predicted to gain under 4 meV more in the first or 8 meV in the second, and that gain is counted. One that runs out of steps may have up to 50 meV left. The size correction (after Kumagai and Oba) uses a static permittivity of 21 to 25 by axis.", "An electron that might trap itself beside it wasn't sought. Only the nearest neighbours are listed, so longer bonds may be left out."], "values": {"host_band_gap_eV": 0.9, "stable_charges": [0], "transition_levels": [], "formation_energy_with_fermi_level_at_valence_band_top_eV": {"0": 0.15}, "formation_energy_with_fermi_level_in_mid_gap_eV": 0.15, "growth_for_these_energies": {"favours_the_defect": "most", "chemical_potentials_from_elements_at_0_K_eV": {"P": -0.39, "As": -0.23}, "in_equilibrium_with": ["the phases into which the crystal would decompose, in its place", "solid ZnAs₂ from the Materials Project", "solid ZnP₂ from the Materials Project"]}}, "structure": {"cell": {"a": 5.676, "b": 7.24, "c": 7.563}, "sites": [["Zn", "8c", 0.0361, 0.1149, 0.1333], ["As", "8c", 0.1367, 0.5738, 0.8991]], "relaxed_in": "r²SCAN", "starting_structure": "a measured one from the Crystallography Open Database"}, "ground_state": {"method": "r²SCAN", "program": "our DFT code", "energy_above_hull_meV_per_atom": 23, "magnetic_order": "none"}, "notes_on_the_results": {"notes": ["Aligned by the mean electrostatic potential, HSE06's valence-band top lies 0.16 eV below r²SCAN's, and its conduction-band bottom 0.13 eV above r²SCAN's, whose gap is 0.61 eV with the supercell's settings. Unless it is said below, a deep level stays put while those edges move, so its depth changes by that edge's shift.", "The defect is neutral at every Fermi level, with no level in the gap.", "At a charge of 0, it has 1 As at 2.33 Å and 4 Zn at 2.39 to 2.60 Å, where As had 1 As at 2.43 Å and 4 Zn at 2.47 to 2.66 Å.", "These energies put the crystal 23 meV per atom above its competing phases of other formulas, which is within the functional's error, so it is taken as level with them, which narrows the chemical potentials' range or fixes them.", "The remaining notes are on the crystal's structure and ground state.", "At its size, the gap in r²SCAN is typically 20 to 40% too narrow, by our tests, and can be under half the real one."], "on_the_method": {"known_error": "This sort of defect wasn't checked systematically, but donors' levels deeper than 0.1 eV were 0.4 eV from measured ones on average, and anion vacancies' 0.6 eV; formation energies were 0.5 eV off for Schottky and Frenkel pairs, nearly all in halides, and a like calculation of neutral oxygen vacancies was 0.8 eV off."}}, "run_times": {"this_property": ["Our DFT code, r²SCAN single point (16 atoms, 36 k-points): 6 s on 4 vCPUs (Intel Xeon 6975P-C).", "Our DFT code, HSE06 single point with band energies (16 atoms, 54 k-points, bands at 7 k-points): 4.7 min on 16 vCPUs (AMD EPYC).", "Our DFT code, r²SCAN single point with band energies (16 atoms, 64 k-points, bands at 4 k-points): 10 s on 4 vCPUs (Intel Xeon 6975P-C).", "Our DFT code, r²SCAN DFPT Γ-point phonons, permittivity and Born charges with their ground state (16 atoms, 72 k-points, 336-point k-mesh for the density and further k-points of its own for the field's response): 9 s on one H100 GPU.", "pydefect, finite-size charge corrections, 12 runs: 2 to 3 s each on 4 vCPUs (AMD EPYC), summing to 32 s.", "Its runs, timed or not, include those on the perfect crystal, and any on an element, but not those behind its hull of competing phases."]}}